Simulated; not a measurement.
{"formula": "RbK2YbV2O8", "space_group": "P-3m1", "property": "relaxed structure and formation energy", "method": {"name": "r²SCAN", "program": "dft", "known_error": "On oxides and halides in our tests, it missed measured formation enthalpies by 0.07 eV per atom and volumes by 1% on average. Its competing phases and elements may have used any of our builds. Put on one zero, their energies agreed within 0.13 meV per atom in nine of ten, but about one magnetic run in fifty ended in another state."}, "notes": ["A learned potential took the relaxation's first steps, and DFT finished it. No distortion of lower symmetry was looked for, except any that an order of spins or orbitals brings, so the crystal may be unstable against one.", "The values with spin–orbit coupling rest on a further run, with no atom moved and the spins started along c. All the others leave it out.", "The hull is built from a list of measured and predicted phases of these elements, in the same method. Most of those were relaxed by a learned potential and then loosely by DFT, which in a few left the potential's cell as it was.", "In our tests the cohesive energies of 22 transition metals missed by 0.4 eV per atom on average, and a compound carries its elements' errors in proportion.", "A label such as O1 counts that element's sites, in the structure's order.", "Our list of phases has no other structure of this formula, so none was compared.", "r²SCAN binds trivalent Yb too weakly, by about 0.6 eV for each Yb atom beyond its usual error, and divalent YbCl₂ by 0.4, in our tests against measurement. It also puts Yb's filled 4f levels too high, which narrows the gap of a compound of divalent Yb or closes it.", "Beside the open 4f shell of trivalent Ce, Eu or Yb, the gap in r²SCAN usually opens at the 4f levels, and was 4 to 8 times too narrow in our tests on five oxides.", "With spin–orbit coupling a gap in r²SCAN is usually too narrow, so it needn't be nearer the real one than the gap without.", "r²SCAN can choose the wrong magnetic order, or give one to a crystal that really has none."], "caution": "Some of these results are doubtful; see the notes after them.", "values": {"formation_energy_eV_per_atom": -2.731, "energy_above_hull_meV_per_atom": 0, "cohesive_energy_eV_per_atom": 5.34, "band_gap_eV": 1.0, "gap_is_direct": false, "least_direct_gap_eV": 1.06, "density_g_per_cm3": 4.11, "volume_Å3_per_atom": 16.35, "magnetic_order": "ferromagnetic", "kind_of_order_is_decided_in_this_method": false, "net_moment_μB_per_formula_unit": 1.0, "formation_energy_with_spin_orbit_eV_per_atom": -2.74, "band_gap_with_spin_orbit_eV": 0.73, "dimensions_of_bonding": 3, "is_polar": false, "nearest_neighbours_Å": {"V–O": 1.65, "Yb–O": 2.21, "K–O": 2.6, "Rb–O": 3.07}, "neighbours": {"Rb": "12 O (6 at 3.07 and 6 at 3.42 Å)", "K": "10 O (1 at 2.60, 6 at 2.96 and 3 at 3.18 Å)", "Yb": "6 O at 2.21 Å [YbO₆ octahedron]", "V": "4 O (1 at 1.65 and 3 at 1.73 Å) [VO₄ tetrahedron]", "O1": "1 V at 1.65 Å, 1 K at 2.60 Å and 3 Rb at 3.42 Å", "O2": "1 V at 1.73 Å, 1 Yb at 2.21 Å, 3 K (2 at 2.96 and 1 at 3.18 Å) and 1 Rb at 3.07 Å"}, "shortest_distances_of_other_pairs_Å": {"K–V": 3.34, "K–Yb": 3.7, "Rb–Yb": 3.79, "Rb–V": 3.89, "Yb–V": 3.91}, "lowest_mixture_of_other_formulas": [{"formula": "K3YbV2O8", "space_group": "P2_1/m", "share_of_atoms": 0.667, "formation_energy_eV_per_atom": -2.725, "structure_is_by_analogy": true}, {"formula": "Rb3YbV2O8", "space_group": "P-3m1", "share_of_atoms": 0.333, "formation_energy_eV_per_atom": -2.716, "structure_is_by_analogy": true}], "energy_above_that_mixture_meV_per_atom": -9}, "structure": {"cell": {"a": 5.903, "c": 7.589}, "sites": [["Rb", "1a", 0, 0, 0], ["K", "2d", "1/3", "2/3", 0.3115], ["Yb", "1b", 0, 0, 0.5], ["V", "2d", "1/3", "2/3", 0.7517], ["O", "2d", "1/3", "2/3", 0.9689], ["O", "6i", 0.1746, 0.8254, 0.6713]], "relaxed_in": "r²SCAN", "before_relaxation": {"source": "a calculated one from the Alexandria database", "space_group": "P-3m1", "cell": {"a": 6.037, "c": 7.767}, "sites": [["Rb", "1a", 0, 0, 0], ["K", "2d", "1/3", "2/3", 0.3063], ["Yb", "1b", 0, 0, 0.5], ["V", "2d", "1/3", "2/3", 0.7512], ["O", "2d", "1/3", "2/3", 0.9687], ["O", "6i", 0.175, 0.825, 0.6732]]}}, "notes_on_the_results": {"notes": ["The lowest orders that were compared lie within 1 meV per magnetic atom of each other, so in this method the crystal would order only below about 10 K, if at all, unless other pairs of spins couple more strongly.", "Through its 6 O, Yb shares corners with 6 V. Through its 4 O, V shares corners with 3 Yb. That count leaves out Rb and K.", "The formation energy is relative to bcc Rb, bcc K, fcc Yb, bcc V and O₂ molecules.", "The magnetic order is undecided, since the lowest states are too close to rank with confidence.", "The band gap is indirect, from M to Γ. Both edges of the gap belong to the minority spin. The least direct gap within one spin lies at M."]}, "run_times": {"relaxation_and_ground_state": ["The learned potential PET-OMat, first guess at the structure, which DFT may not use (14 atoms): 11 s on 4 vCPUs (Intel Xeon).", "r²SCAN single point, 5 runs: from 10 s (14 atoms, 48 k-points, light settings) to 39 s (28 atoms, 32 k-points, spin-polarised, light settings) on 4 vCPUs (Intel Xeon), summing to 98 s.", "r²SCAN single point, 5 runs (spin-polarised): from 6 s (14 atoms, 240 k-points) to 18 s (14 atoms, 288 k-points) on 16 vCPUs, summing to 55 s.", "r²SCAN relaxation (14 atoms, 48 k-points, spin-polarised, 6 steps): 9 s on 16 vCPUs (Intel Xeon).", "r²SCAN single point with band energies, 2 runs (14 atoms, 288 k-points, spin-polarised): 16 s (bands at 38 k-points) and 19 s (bands at 21 k-points) on 16 vCPUs (Intel Xeon).", "r²SCAN single point with band energies (14 atoms, 36 k-points, bands at 12 k-points, spin-polarised): 19 s on 4 vCPUs (Intel Xeon).", "r²SCAN+SOC single point with band energies, 2 runs (14 atoms, 36 k-points): 82 s (bands at 12 k-points) and 98 s (with a search for the band edges over many further k-points) on 16 vCPUs.", "Together these used 83 vCPU-minutes."]}}